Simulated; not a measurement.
{"material": "amorphous Al₀.₈Zr₀.₂O₁.₆ on 3C-SiC", "family": "amorphous insulators on silicon, germanium and other cubic channels", "design": {"channel": "3C-SiC", "host": "Al", "guest": "Zr", "share": 0.2, "nitrogen": 0}, "what": "one periodic stack of amorphous Al₀.₈Zr₀.₂O₁.₆ and 3C-SiC(001), with two interfaces", "formula": "Al28Zr7C60O76Si70", "method": "A stack is periodic, with two abrupt interfaces on 3C-SiC(001), and has no native oxide, interlayer, hydrogen or fixed charge. Both of the channel's faces end in Si. The insulator has just enough extra anions to take the electrons of the faces' cut bonds. The insulator was melted and quenched between the faces by the learned potential PET-MAD, with every mass set to 25 u, under restraints that keep the channel whole, its back bonds free of anions, the anions apart and the film unpolarised. Then r²SCAN relaxed it for up to about eight steps at one k-point, with the channel's inner planes held, and lined up the two sides by the potentials at their atoms. The insulator's edges are medians over 6 cells of the glass alone, which PET-MAD quenched and r²SCAN relaxed. They are from PBE0 with 1/ε∞ of exact exchange, in one snapshot of PET-MAD's zero-point and 300 K vibrations. The channel's edges are HSE06's at r²SCAN's lattice, with the valence edge raised as spin–orbit coupling raises r²SCAN's. The code is our DFT code, but for the channel's lattice and spin–orbit shift and the glass's ε∞, which are VASP's.", "check_against_measurements": {"summary": "This method failed its check, against internal photoemission from one group on 12 channels and photoemission from seven groups on silicon. Between channels, a change in the insulator's conduction edge over the channel's valence edge was 0.68 eV off (root mean square), where 0.5 was allowed and predicting no change gives 0.70. A change of insulator was 0.69 eV off for electrons, against 0.64, and 0.87 for holes, against 0.92. Without silica, both were about twice as far off as predicting no change. Against internal photoemission, the conduction edges of insulators other than silica lay 0.5 eV too low on silicon, on average, and 0.5 eV too high on germanium. Barriers for holes were 0.7 eV too high on average, and Al₂O₃'s and HfO₂'s on silicon 0.9 to 2.3 eV too high. Nine of the alloy channels weren't compared, SiGe among them. The channel's gap, which the barrier for electrons subtracts, is unchecked, as are the density, the permittivity and the bonds.", "properties": {}}, "caveats": ["The potential feels no long-range field, and it sets where the ions near the interface end up, and so the interface's dipole. Melting eight pairs again in r²SCAN moved their mean barriers by up to 0.7 eV, and the standard errors leave that out.", "A stack has a gap if r²SCAN gives it over 0.3 eV at its one k-point. The others are averaged in, and the mean is unsound if they are the majority.", "By our own rule, a cell is partly crystallised if its cations' strongest Bragg peak is over half a perfect crystal's. Glassy ones have 0.15 to 0.4 of it, and some lie between.", "The hybrid's gaps of these glasses can miss those of real films by about 2 eV either way. Silica's is 9.9 eV against a measured 8.9 (Afanas'ev and Stesmans, 2000)."], "this_stack": {"electron_barrier_ev": 2.927, "hole_barrier_ev": 1.765, "r2scan_gap_at_one_k_point_ev": 2.501}, "mean_of_all_stacks": {"electron_barrier_ev": 2.223, "hole_barrier_ev": 2.474, "percent_with_a_gap": 100.0}, "partly_crystallised": false, "strongest_bragg_peak_of_the_cations": 0.275, "mean_atom_of_the_channel_faces": {"bonds_to_insulator_anions": 2.0, "bonds_to_insulator_cations": 0.0, "bonds_along_the_face": 0.0, "share_with_under_four_bonds": 0.0}, "largest_force_left_ev_angstrom": 0.058, "quench_ps": 13.8, "structure_from_learned_potential": {"lattice_angstrom": [[8.708, 4.354, 0.0], [-4.354, 8.708, 0.0], [0.0, 0.0, 30.519]], "sites_fractional": [["Si", 0.9865, 0.9946, 0.4242], ["Si", 0.2671, 0.0971, 0.4315], ["Si", 0.191, 0.3974, 0.424], ["Si", 0.4682, 0.5053, 0.433], ["Si", 0.4035, 0.804, 0.4274], ["Si", 0.6965, 0.8992, 0.4264], ["Si", 0.6229, 0.2074, 0.4341], ["Si", 0.9119, 0.303, 0.4232], ["Si", 0.8339, 0.6046, 0.4277], ["Si", 0.119, 0.7051, 0.4245], ["C", 0.2424, 0.2457, 0.3917], ["C", 0.3457, 0.9553, 0.3945], ["C", 0.448, 0.6508, 0.3925], ["C", 0.5496, 0.3539, 0.3994], ["C", 0.6475, 0.0558, 0.3944], ["C", 0.7527, 0.7458, 0.3938], ["C", 0.8565, 0.4532, 0.3905], ["C", 0.9485, 0.1491, 0.3898], ["C", 0.0502, 0.8484, 0.3906], ["C", 0.1526, 0.5511, 0.3898], ["Si", 0.0987, 0.1984, 0.355], ["Si", 0.201, 0.9016, 0.3563], ["Si", 0.3024, 0.6007, 0.3555], ["Si", 0.3994, 0.2977, 0.3588], ["Si", 0.4967, 0.0041, 0.3582], ["Si", 0.6003, 0.6968, 0.3575], ["Si", 0.6986, 0.4028, 0.3583], ["Si", 0.7966, 0.101, 0.3561], ["Si", 0.9001, 0.7986, 0.3559], ["Si", 0.0032, 0.5017, 0.3547], ["C", 0.15, 0.05, 0.321], ["C", 0.45, 0.15, 0.321], ["C", 0.35, 0.45, 0.321], ["C", 0.65, 0.55, 0.321], ["C", 0.55, 0.85, 0.321], ["C", 0.85, 0.95, 0.321], ["C", 0.75, 0.25, 0.321], ["C", 0.05, 0.35, 0.321], ["C", 0.95, 0.65, 0.321], ["C", 0.25, 0.75, 0.321], ["Si", 0.0, 0.0, 0.2853], ["Si", 0.3, 0.1, 0.2853], ["Si", 0.2, 0.4, 0.2853], ["Si", 0.5, 0.5, 0.2853], ["Si", 0.4, 0.8, 0.2853], ["Si", 0.7, 0.9, 0.2853], ["Si", 0.6, 0.2, 0.2853], ["Si", 0.9, 0.3, 0.2853], ["Si", 0.8, 0.6, 0.2853], ["Si", 0.1, 0.7, 0.2853], ["C", 0.25, 0.25, 0.2497], ["C", 0.35, 0.95, 0.2497], ["C", 0.45, 0.65, 0.2497], ["C", 0.55, 0.35, 0.2497], ["C", 0.65, 0.05, 0.2497], ["C", 0.75, 0.75, 0.2497], ["C", 0.85, 0.45, 0.2497], ["C", 0.95, 0.15, 0.2497], ["C", 0.05, 0.85, 0.2497], ["C", 0.15, 0.55, 0.2497], ["Si", 0.1, 0.2, 0.214], ["Si", 0.2, 0.9, 0.214], ["Si", 0.3, 0.6, 0.214], ["Si", 0.4, 0.3, 0.214], ["Si", 0.5, 1.0, 0.214], ["Si", 0.6, 0.7, 0.214], ["Si", 0.7, 0.4, 0.214], ["Si", 0.8, 0.1, 0.214], ["Si", 0.9, 0.8, 0.214], ["Si", 1.0, 0.5, 0.214], ["C", 0.15, 0.05, 0.1783], ["C", 0.45, 0.15, 0.1783], ["C", 0.35, 0.45, 0.1783], ["C", 0.65, 0.55, 0.1783], ["C", 0.55, 0.85, 0.1783], ["C", 0.85, 0.95, 0.1783], ["C", 0.75, 0.25, 0.1783], ["C", 0.05, 0.35, 0.1783], ["C", 0.95, 0.65, 0.1783], ["C", 0.25, 0.75, 0.1783], ["Si", 0.0, 0.0, 0.1427], ["Si", 0.3, 0.1, 0.1427], ["Si", 0.2, 0.4, 0.1427], ["Si", 0.5, 0.5, 0.1427], ["Si", 0.4, 0.8, 0.1427], ["Si", 0.7, 0.9, 0.1427], ["Si", 0.6, 0.2, 0.1427], ["Si", 0.9, 0.3, 0.1427], ["Si", 0.8, 0.6, 0.1427], ["Si", 0.1, 0.7, 0.1427], ["C", 0.25, 0.25, 0.107], ["C", 0.35, 0.95, 0.107], ["C", 0.45, 0.65, 0.107], ["C", 0.55, 0.35, 0.107], ["C", 0.65, 0.05, 0.107], ["C", 0.75, 0.75, 0.107], ["C", 0.85, 0.45, 0.107], ["C", 0.95, 0.15, 0.107], ["C", 0.05, 0.85, 0.107], ["C", 0.15, 0.55, 0.107], ["Si", 0.0981, 0.2005, 0.0712], ["Si", 0.1995, 0.9002, 0.0732], ["Si", 0.2998, 0.6014, 0.0717], ["Si", 0.4023, 0.3054, 0.0704], ["Si", 0.4988, 0.0062, 0.0725], ["Si", 0.6, 0.7007, 0.0717], ["Si", 0.6999, 0.4013, 0.0677], ["Si", 0.7992, 0.101, 0.0711], ["Si", 0.9004, 0.7961, 0.0724], ["Si", 0.9958, 0.4968, 0.0696], ["C", 0.1513, 0.0471, 0.0375], ["C", 0.4518, 0.1557, 0.0342], ["C", 0.3521, 0.4557, 0.034], ["C", 0.6507, 0.5572, 0.0322], ["C", 0.5459, 0.8561, 0.0388], ["C", 0.8514, 0.9467, 0.0383], ["C", 0.7476, 0.2462, 0.03], ["C", 0.0442, 0.345, 0.0323], ["C", 0.9472, 0.6489, 0.0347], ["C", 0.2464, 0.7536, 0.0374], ["Si", 0.0063, 0.9792, 0.0036], ["Si", 0.2939, 0.1103, 0.0034], ["Si", 0.199, 0.4019, 0.0008], ["Si", 0.4918, 0.5345, 0.9972], ["Si", 0.3933, 0.8167, 0.0048], ["Si", 0.698, 0.9015, 0.0059], ["Si", 0.5991, 0.1843, 0.9935], ["Si", 0.9061, 0.2619, 0.9929], ["Si", 0.7975, 0.6254, 0.9947], ["Si", 0.1009, 0.6939, 0.0015], ["O", 0.4258, 0.9825, 0.7118], ["O", 0.7708, 0.341, 0.7783], ["O", 0.873, 0.8475, 0.7265], ["Al", 0.3126, 0.054, 0.7519], ["Zr", 0.7474, 0.183, 0.5299], ["Al", 0.9924, 0.7751, 0.5917], ["O", 0.0882, 0.6644, 0.6234], ["O", 0.6636, 0.6242, 0.6308], ["Al", 0.7492, 0.4914, 0.6027], ["Al", 0.8215, 0.6703, 0.7431], ["Zr", 0.9187, 0.5252, 0.5207], ["O", 0.3438, 0.2547, 0.5604], ["O", 0.7026, 0.4873, 0.5472], ["O", 0.1335, 0.0569, 0.7429], ["O", 0.5813, 0.1033, 0.5639], ["O", 0.3497, 0.9646, 0.9762], ["O", 0.9345, 0.4565, 0.8592], ["O", 0.3219, 0.4446, 0.4528], ["O", 0.4362, 0.5835, 0.6612], ["Al", 0.0738, 0.2035, 0.7062], ["Al", 0.3797, 0.4603, 0.8269], ["O", 0.4169, 0.3096, 0.8581], ["O", 0.361, 0.8031, 0.622], ["Al", 0.4955, 0.6702, 0.6096], ["Al", 0.4232, 0.9507, 0.6563], ["Al", 0.4238, 0.1256, 0.5244], ["O", 0.2815, 0.4045, 0.6239], ["O", 0.4325, 0.6814, 0.9771], ["O", 0.7741, 0.5448, 0.4722], ["O", 0.3936, 0.2095, 0.7769], ["O", 0.5499, 0.064, 0.8532], ["O", 0.8093, 0.9984, 0.5336], ["Al", 0.5718, 0.6012, 0.5293], ["Al", 0.5307, 0.9442, 0.8108], ["Al", 0.59, 0.6418, 0.784], ["O", 0.2579, 0.7524, 0.4521], ["O", 0.2484, 0.2527, 0.9764], ["O", 0.5341, 0.4623, 0.9532], ["Al", 0.8881, 0.4037, 0.7331], ["O", 0.4996, 0.369, 0.7037], ["Al", 0.3024, 0.4315, 0.5655], ["O", 0.9743, 0.5694, 0.746], ["O", 0.4296, 0.5597, 0.5654], ["O", 0.1192, 0.0406, 0.4525], ["O", 0.917, 0.3007, 0.53], ["O", 0.3539, 0.9781, 0.8029], ["O", 0.2405, 0.2341, 0.6813], ["Zr", 0.6897, 0.9293, 0.5828], ["O", 0.5508, 0.8545, 0.4519], ["O", 0.0553, 0.8396, 0.9763], ["O", 0.9204, 0.4645, 0.5953], ["Al", 0.3322, 0.3945, 0.6814], ["O", 0.522, 0.5785, 0.4764], ["O", 0.2268, 0.5087, 0.7104], ["O", 0.6722, 0.3697, 0.6377], ["O", 0.746, 0.5221, 0.7125], ["O", 0.8592, 0.3122, 0.946], ["Zr", 0.2277, 0.6671, 0.6662], ["O", 0.6002, 0.9273, 0.6487], ["Al", 0.3777, 0.1418, 0.8371], ["O", 0.0473, 0.3577, 0.4511], ["O", 0.1521, 0.5495, 0.9758], ["O", 0.6876, 0.1561, 0.7014], ["O", 0.8191, 0.1429, 0.6079], ["Zr", 0.5856, 0.2654, 0.7542], ["Al", 0.4985, 0.7106, 0.8774], ["O", 0.648, 0.0293, 0.975], ["O", 0.6857, 0.4239, 0.8757], ["O", 0.3301, 0.0544, 0.6221], ["Al", 0.6056, 0.5032, 0.6749], ["Zr", 0.4761, 0.0319, 0.915], ["O", 0.8438, 0.947, 0.4496], ["O", 0.7626, 0.6166, 0.7982], ["O", 0.9178, 0.301, 0.6849], ["O", 0.0023, 0.0509, 0.674], ["Al", 0.7922, 0.4547, 0.8262], ["O", 0.0532, 0.3241, 0.751], ["O", 0.2316, 0.513, 0.8044], ["O", 0.9851, 0.6532, 0.4532], ["O", 0.5163, 0.4787, 0.7876], ["O", 0.5355, 0.7657, 0.8237], ["O", 0.0997, 0.9229, 0.5871], ["O", 0.3439, 0.1581, 0.472], ["O", 0.3071, 0.0766, 0.8867], ["Al", 0.7754, 0.2339, 0.656], ["O", 0.1347, 0.4522, 0.5447], ["O", 0.8668, 0.8816, 0.6163], ["O", 0.9646, 0.1114, 0.9753], ["O", 0.7816, 0.2532, 0.4533], ["Al", 0.8475, 0.4428, 0.9083], ["O", 0.8469, 0.5684, 0.9488], ["Zr", 0.6722, 0.9423, 0.7137], ["Al", 0.1318, 0.4854, 0.7602], ["Al", 0.9776, 0.0426, 0.6158], ["O", 0.1687, 0.8114, 0.704], ["O", 0.5804, 0.1746, 0.4854], ["Al", 0.2773, 0.9295, 0.5818], ["O", 0.5237, 0.8367, 0.9128], ["O", 0.4365, 0.5501, 0.8754], ["O", 0.7392, 0.7731, 0.9765], ["O", 0.5411, 0.2213, 0.943], ["O", 0.088, 0.1931, 0.602], ["O", 0.6287, 0.032, 0.7712], ["O", 0.6282, 0.7495, 0.7387], ["Al", 0.0379, 0.9259, 0.7144], ["Al", 0.0258, 0.336, 0.5749], ["O", 0.9218, 0.7043, 0.5453], ["Al", 0.5237, 0.3895, 0.9011], ["Al", 0.261, 0.2189, 0.6181], ["O", 0.3576, 0.9612, 0.5346], ["O", 0.5886, 0.7574, 0.5617]]}, "structure_after_r2scan": {"lattice_angstrom": [[8.708, 4.354, 0.0], [-4.354, 8.708, 0.0], [0.0, 0.0, 30.519]], "sites_fractional": [["Si", 0.9899, 0.9978, 0.4239], ["Si", 0.2724, 0.0951, 0.4317], ["Si", 0.1913, 0.3987, 0.4239], ["Si", 0.4704, 0.4996, 0.4327], ["Si", 0.4037, 0.8021, 0.4271], ["Si", 0.6955, 0.9009, 0.4256], ["Si", 0.6244, 0.2012, 0.4328], ["Si", 0.9114, 0.3052, 0.4221], ["Si", 0.8328, 0.609, 0.4316], ["Si", 0.1193, 0.7054, 0.4238], ["C", 0.2426, 0.2451, 0.3925], ["C", 0.3469, 0.954, 0.3941], ["C", 0.4492, 0.6481, 0.3929], ["C", 0.549, 0.3495, 0.3991], ["C", 0.6495, 0.0543, 0.3927], ["C", 0.7548, 0.7472, 0.3949], ["C", 0.8535, 0.4576, 0.3923], ["C", 0.9495, 0.1506, 0.3896], ["C", 0.0498, 0.8504, 0.3907], ["C", 0.1528, 0.5512, 0.3895], ["Si", 0.1001, 0.1986, 0.3551], ["Si", 0.2015, 0.902, 0.3563], ["Si", 0.3031, 0.6001, 0.3556], ["Si", 0.3993, 0.2972, 0.3589], ["Si", 0.4971, 0.0031, 0.3577], ["Si", 0.6009, 0.6968, 0.358], ["Si", 0.6984, 0.4026, 0.3587], ["Si", 0.7978, 0.101, 0.3556], ["Si", 0.9005, 0.7985, 0.3562], ["Si", 0.0017, 0.5027, 0.3553], ["C", 0.15, 0.05, 0.321], ["C", 0.45, 0.15, 0.321], ["C", 0.35, 0.45, 0.321], ["C", 0.65, 0.55, 0.321], ["C", 0.55, 0.85, 0.321], ["C", 0.85, 0.95, 0.321], ["C", 0.75, 0.25, 0.321], ["C", 0.05, 0.35, 0.321], ["C", 0.95, 0.65, 0.321], ["C", 0.25, 0.75, 0.321], ["Si", 0.0, 0.0, 0.2853], ["Si", 0.3, 0.1, 0.2853], ["Si", 0.2, 0.4, 0.2853], ["Si", 0.5, 0.5, 0.2853], ["Si", 0.4, 0.8, 0.2853], ["Si", 0.7, 0.9, 0.2853], ["Si", 0.6, 0.2, 0.2853], ["Si", 0.9, 0.3, 0.2853], ["Si", 0.8, 0.6, 0.2853], ["Si", 0.1, 0.7, 0.2853], ["C", 0.25, 0.25, 0.2497], ["C", 0.35, 0.95, 0.2497], ["C", 0.45, 0.65, 0.2497], ["C", 0.55, 0.35, 0.2497], ["C", 0.65, 0.05, 0.2497], ["C", 0.75, 0.75, 0.2497], ["C", 0.85, 0.45, 0.2497], ["C", 0.95, 0.15, 0.2497], ["C", 0.05, 0.85, 0.2497], ["C", 0.15, 0.55, 0.2497], ["Si", 0.1, 0.2, 0.214], ["Si", 0.2, 0.9, 0.214], ["Si", 0.3, 0.6, 0.214], ["Si", 0.4, 0.3, 0.214], ["Si", 0.5, 1.0, 0.214], ["Si", 0.6, 0.7, 0.214], ["Si", 0.7, 0.4, 0.214], ["Si", 0.8, 0.1, 0.214], ["Si", 0.9, 0.8, 0.214], ["Si", 1.0, 0.5, 0.214], ["C", 0.15, 0.05, 0.1783], ["C", 0.45, 0.15, 0.1783], ["C", 0.35, 0.45, 0.1783], ["C", 0.65, 0.55, 0.1783], ["C", 0.55, 0.85, 0.1783], ["C", 0.85, 0.95, 0.1783], ["C", 0.75, 0.25, 0.1783], ["C", 0.05, 0.35, 0.1783], ["C", 0.95, 0.65, 0.1783], ["C", 0.25, 0.75, 0.1783], ["Si", 0.0, 0.0, 0.1427], ["Si", 0.3, 0.1, 0.1427], ["Si", 0.2, 0.4, 0.1427], ["Si", 0.5, 0.5, 0.1427], ["Si", 0.4, 0.8, 0.1427], ["Si", 0.7, 0.9, 0.1427], ["Si", 0.6, 0.2, 0.1427], ["Si", 0.9, 0.3, 0.1427], ["Si", 0.8, 0.6, 0.1427], ["Si", 0.1, 0.7, 0.1427], ["C", 0.25, 0.25, 0.107], ["C", 0.35, 0.95, 0.107], ["C", 0.45, 0.65, 0.107], ["C", 0.55, 0.35, 0.107], ["C", 0.65, 0.05, 0.107], ["C", 0.75, 0.75, 0.107], ["C", 0.85, 0.45, 0.107], ["C", 0.95, 0.15, 0.107], ["C", 0.05, 0.85, 0.107], ["C", 0.15, 0.55, 0.107], ["Si", 0.0992, 0.1989, 0.0711], ["Si", 0.2003, 0.899, 0.0729], ["Si", 0.3006, 0.6, 0.0713], ["Si", 0.4029, 0.3035, 0.0702], ["Si", 0.4994, 0.0043, 0.0723], ["Si", 0.6008, 0.6988, 0.0716], ["Si", 0.7005, 0.3999, 0.0681], ["Si", 0.7997, 0.0993, 0.0713], ["Si", 0.9011, 0.7949, 0.0725], ["Si", 0.9969, 0.4959, 0.0698], ["C", 0.1531, 0.0456, 0.0373], ["C", 0.4533, 0.1535, 0.0341], ["C", 0.3534, 0.4532, 0.0341], ["C", 0.653, 0.5546, 0.0326], ["C", 0.5469, 0.8534, 0.039], ["C", 0.8531, 0.9452, 0.0388], ["C", 0.7484, 0.2438, 0.0314], ["C", 0.0455, 0.3437, 0.0329], ["C", 0.9485, 0.6475, 0.0352], ["C", 0.2473, 0.7521, 0.0373], ["Si", 0.0072, 0.9781, 0.0038], ["Si", 0.2963, 0.1073, 0.0029], ["Si", 0.2001, 0.3997, 0.001], ["Si", 0.4958, 0.5286, 0.9974], ["Si", 0.3953, 0.812, 0.0048], ["Si", 0.7007, 0.8971, 0.007], ["Si", 0.6027, 0.1816, 0.9941], ["Si", 0.9068, 0.2602, 0.9951], ["Si", 0.8008, 0.6219, 0.9951], ["Si", 0.1014, 0.6926, 0.0018], ["O", 0.4719, 0.941, 0.713], ["O", 0.8111, 0.3045, 0.7811], ["O", 0.9186, 0.8066, 0.7289], ["Al", 0.3579, 0.011, 0.7529], ["Zr", 0.795, 0.1094, 0.5168], ["Al", 0.0497, 0.7237, 0.593], ["O", 0.1439, 0.6098, 0.6241], ["O", 0.7111, 0.5729, 0.6297], ["Al", 0.7886, 0.4355, 0.6018], ["Al", 0.8638, 0.6288, 0.7436], ["Zr", 0.95, 0.4801, 0.521], ["O", 0.3918, 0.2143, 0.5606], ["O", 0.7451, 0.4462, 0.5464], ["O", 0.1786, 0.0152, 0.7455], ["O", 0.6428, 0.0569, 0.5577], ["O", 0.3539, 0.9605, 0.9763], ["O", 0.961, 0.4307, 0.8639], ["O", 0.3222, 0.443, 0.4523], ["O", 0.4852, 0.5415, 0.6613], ["Al", 0.1193, 0.1601, 0.7078], ["Al", 0.4143, 0.433, 0.8267], ["O", 0.4505, 0.2834, 0.8577], ["O", 0.4154, 0.7634, 0.6221], ["Al", 0.5461, 0.6257, 0.6078], ["Al", 0.4745, 0.9104, 0.6573], ["Al", 0.4569, 0.0925, 0.5214], ["O", 0.3317, 0.36, 0.6239], ["O", 0.4346, 0.675, 0.978], ["O", 0.7814, 0.568, 0.4802], ["O", 0.4346, 0.1722, 0.7767], ["O", 0.5832, 0.0409, 0.8557], ["O", 0.873, 0.9392, 0.5365], ["Al", 0.6268, 0.5702, 0.5244], ["Al", 0.5736, 0.9148, 0.8148], ["Al", 0.6321, 0.6111, 0.7864], ["O", 0.258, 0.7517, 0.4513], ["O", 0.2496, 0.2509, 0.9767], ["O", 0.5437, 0.4543, 0.9542], ["Al", 0.9309, 0.3612, 0.7345], ["O", 0.5437, 0.3267, 0.7046], ["Al", 0.3474, 0.3916, 0.5653], ["O", 0.0159, 0.5272, 0.7462], ["O", 0.4783, 0.5189, 0.5639], ["O", 0.1216, 0.0434, 0.4525], ["O", 0.9474, 0.2433, 0.5277], ["O", 0.3974, 0.9419, 0.8047], ["O", 0.2834, 0.1918, 0.6815], ["Zr", 0.7466, 0.8897, 0.5858], ["O", 0.5523, 0.8516, 0.4507], ["O", 0.0552, 0.8382, 0.9768], ["O", 0.9596, 0.4096, 0.5918], ["Al", 0.3773, 0.351, 0.6814], ["O", 0.5333, 0.5569, 0.4765], ["O", 0.2734, 0.4667, 0.7105], ["O", 0.7175, 0.3194, 0.6391], ["O", 0.7892, 0.4793, 0.7133], ["O", 0.854, 0.3124, 0.9495], ["Zr", 0.2811, 0.627, 0.6673], ["O", 0.6519, 0.8875, 0.6513], ["Al", 0.4121, 0.1154, 0.8362], ["O", 0.0452, 0.3621, 0.4518], ["O", 0.1525, 0.5475, 0.9767], ["O", 0.7315, 0.1168, 0.7048], ["O", 0.8641, 0.0792, 0.6146], ["Zr", 0.6291, 0.226, 0.7556], ["Al", 0.5203, 0.6852, 0.8786], ["O", 0.6527, 0.0253, 0.9763], ["O", 0.7065, 0.4111, 0.8767], ["O", 0.3848, 0.0156, 0.6222], ["Al", 0.6514, 0.4588, 0.6752], ["Zr", 0.4942, 0.0141, 0.9157], ["O", 0.8405, 0.9619, 0.4514], ["O", 0.8049, 0.5815, 0.7988], ["O", 0.9613, 0.2547, 0.6871], ["O", 0.0553, 0.0048, 0.676], ["Al", 0.8256, 0.4229, 0.8281], ["O", 0.0975, 0.2829, 0.7522], ["O", 0.2653, 0.4811, 0.8043], ["O", 0.9875, 0.6541, 0.452], ["O", 0.5546, 0.4507, 0.7895], ["O", 0.5814, 0.7357, 0.8268], ["O", 0.1548, 0.8739, 0.5907], ["O", 0.3588, 0.1406, 0.4724], ["O", 0.3309, 0.0559, 0.8848], ["Al", 0.8208, 0.185, 0.6583], ["O", 0.1771, 0.3959, 0.5437], ["O", 0.9218, 0.8245, 0.6179], ["O", 0.9653, 0.1114, 0.9763], ["O", 0.7816, 0.2571, 0.4522], ["Al", 0.8619, 0.4374, 0.9104], ["O", 0.8556, 0.5683, 0.9492], ["Zr", 0.7187, 0.9031, 0.7167], ["Al", 0.1738, 0.446, 0.7592], ["Al", 0.0277, 0.9906, 0.6184], ["O", 0.216, 0.767, 0.7059], ["O", 0.5996, 0.1379, 0.4822], ["Al", 0.3306, 0.8893, 0.5824], ["O", 0.529, 0.8167, 0.9128], ["O", 0.4543, 0.5267, 0.876], ["O", 0.7414, 0.7694, 0.9774], ["O", 0.5495, 0.2136, 0.9427], ["O", 0.1324, 0.1445, 0.6012], ["O", 0.6719, 0.995, 0.7741], ["O", 0.6714, 0.7117, 0.7398], ["Al", 0.0858, 0.8817, 0.717], ["Al", 0.0651, 0.2791, 0.5708], ["O", 0.9929, 0.6515, 0.5448], ["Al", 0.5443, 0.37, 0.9029], ["Al", 0.3059, 0.1767, 0.6179], ["O", 0.3971, 0.9283, 0.5333], ["O", 0.6412, 0.7194, 0.5618]]}, "definitions": "The barrier for holes is the channel's valence edge less the insulator's, and that for electrons is the insulator's conduction edge less the channel's. By our own rule, the glass's valence edge passes over one filled level for every 20 anions, which in oxides usually puts it 0.2 to 0.7 eV under the highest, and with nitrogen can put it further. Its conduction edge passes over up to as many empty levels that are spread over fewer than ten atoms.", "run_times": ["r²SCAN and HSE06 on the channel's crystal in our DFT code (8 atoms): 9 s on 16 vCPUs (AMD EPYC).", "melt, quench and vibrations of the glass with PET-MAD, 6 runs (117 atoms): 1,742 to 2,036 s each on 4 vCPUs (AMD EPYC).", "r²SCAN relaxation of the glass in our DFT code, 6 runs (117 atoms): 76 to 155 s each on 16 vCPUs (AMD EPYC).", "levels of the glass in our DFT code, once with HSE06 and twice with dielectric-dependent PBE0, 6 runs (117 atoms): 183 to 351 s each on 16 vCPUs (AMD EPYC, Intel Xeon).", "melt and quench of the insulator on the channel with PET-MAD, 10 runs (241 atoms): 637 to 1,521 s each on 16 vCPUs (AMD EPYC, Intel Xeon).", "r²SCAN relaxation of the stack in our DFT code, 10 runs (241 atoms): 61 to 133 s each on 16 vCPUs (AMD EPYC, Intel Xeon)."]}